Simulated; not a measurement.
{"formula": "Fr2Fe3S4", "space_group": "Ibam", "property": "Bader charges", "method": {"name": "r²SCAN+rVV10, with Bader's analysis of the density", "program": "our DFT code", "known_error": "In our tests on over 100 crystals, our DFT code's and VASP's mean charges of an element differed by 0.01 e in the median, and by about 0.3 e at most, in perchlorates, where our DFT code's match a calculation with all the electrons."}, "notes": ["A Bader charge is not an oxidation state: in a salt it's usually smaller, and in an alloy it also counts how the atoms share the space.", "Our own script averages the atoms' charges, and gives any maximum of the density on a bond between two like atoms of a non-metal or metalloid to those atoms.", "The values leave out spin–orbit coupling.", "The remaining notes are on the crystal's structure and ground state.", "Nearly all the compounds of Fr from which the hull is built are copies of like elements' compounds, so a missing competing phase is likelier than usual.", "r²SCAN's large moments can open a gap in a chalcogenide or pnictide of Fe, Co or Ni that is really a metal, as FeSe is, though a real gap may also be over twice as wide.", "r²SCAN+rVV10 can choose the wrong magnetic order, or give one to a crystal that really has none.", "r²SCAN puts the magnetic metals Cr, Fe and Co too low in energy beside many of their compounds, so this crystal's energy above the hull may be too high."], "caution": "The crystal's structure or ground state is in some doubt; see the notes after the results.", "structure": {"cell": {"a": 5.601, "b": 11.302, "c": 14.124}, "sites": [["Fr", "8j", 0.2403, 0.378, 0], ["Fe", "4a", 0, 0, 0.25], ["Fe", "8g", 0, 0.2578, 0.25], ["S", "16k", 0.2336, 0.1297, 0.1617]], "relaxed_in": "r²SCAN+rVV10", "starting_structure": "a guess, made by putting other elements into another crystal's structure, with its cell estimated from like compounds, by learned potentials and a fit to DFT's volumes"}, "values": {"mean_charges_e": {"Fr": 0.8, "Fe": 0.97, "S": -1.13}, "mean_basin_volumes_Å3": {"Fr": 36.4, "Fe": 12.7, "S": 28.2}}, "ground_state": {"method": "r²SCAN+rVV10", "program": "our DFT code", "energy_above_hull_meV_per_atom": 18, "magnetic_order": "antiferromagnetic", "kind_of_order_is_decided_in_this_method": false}, "notes_on_the_results": {"notes": ["The remaining notes are on the crystal's structure and ground state.", "The magnetic order is undecided, since the lowest states are too close to rank with confidence."]}, "run_times": {"this_property": ["Our DFT code, r²SCAN+rVV10 single point with Bader charges (36 atoms, 40 k-points, spin-polarised): 2.8 min on 16 vCPUs (Intel Xeon)."]}}